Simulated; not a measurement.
{"formula": "C16H11NO2", "space_group": "P-1", "property": "Bader charges", "method": {"name": "r²SCAN+rVV10, with Bader's analysis of the density", "program": "our DFT code", "known_error": "In our tests on over 100 crystals, our DFT code's and VASP's mean charges of an element differed by 0.01 e in the median, and by about 0.3 e at most, in perchlorates, where our DFT code's match a calculation with all the electrons."}, "notes": ["Sites are numbered by element in the order of the structure's list, and are given only where an element's atoms differ by 0.05 e or more.", "A Bader charge is not an oxidation state: in a salt it's usually smaller, and in an alloy it also counts how the atoms share the space.", "Our own script averages the atoms' charges, and gives any maximum of the density on a bond between two like atoms of a non-metal or metalloid to those atoms."], "caution": "The crystal's structure or ground state is in some doubt; see the notes after the results.", "structure": {"cell": {"a": 6.044, "b": 7.159, "c": 13.778, "alpha": 78.16, "beta": 78.51, "gamma": 76.49}, "sites": [["C", "2i", 0.0139, 0.1997, 0.3147], ["C", "2i", 0.0631, 0.7307, 0.5088], ["C", "2i", 0.0376, 0.3129, 0.8553], ["C", "2i", 0.0683, 0.7922, 0.7729], ["C", "2i", 0.1497, 0.1959, 0.5152], ["C", "2i", 0.1352, 0.7275, 0.6032], ["C", "2i", 0.1357, 0.26, 0.7631], ["C", "2i", 0.2053, 0.2019, 0.6104], ["C", "2i", 0.1901, 0.2834, 0.9234], ["C", "2i", 0.2997, 0.7128, 0.7815], ["C", "2i", 0.3668, 0.6468, 0.6132], ["C", "2i", 0.3697, 0.1811, 0.7364], ["C", "2i", 0.3825, 0.7142, 0.8741], ["C", "2i", 0.4255, 0.2059, 0.8987], ["C", "2i", 0.4488, 0.6383, 0.7008], ["C", "2i", 0.4804, 0.8457, 0.1948], ["H", "2i", 0.0469, 0.1534, 0.1633], ["H", "2i", 0.1427, 0.6194, 0.1281], ["H", "2i", 0.1931, 0.1358, 0.3205], ["H", "2i", 0.1282, 0.3257, 0.9967], ["H", "2i", 0.1965, 0.6685, 0.4523], ["H", "2i", 0.2911, 0.1264, 0.4642], ["H", "2i", 0.2485, 0.7795, 0.9324], ["H", "2i", 0.2979, 0.9007, 0.2147], ["H", "2i", 0.3724, 0.4244, 0.2919], ["H", "2i", 0.4648, 0.8109, 0.0456], ["H", "2i", 0.4824, 0.5938, 0.5494], ["O", "2i", 0.0306, 0.2747, 0.682], ["O", "2i", 0.4193, 0.3461, 0.1112], ["N", "2i", 0.4077, 0.1454, 0.6389]], "relaxed_in": "r²SCAN+rVV10", "starting_structure": "a measured one from the Crystallography Open Database"}, "values": {"mean_charges_e": {"C": 0.17, "H": 0.07, "O": -1.17, "N": -1.24}, "charges_of_unlike_sites_e": {"C1": -0.02, "C2": -0.01, "C3": 0.01, "C4": -0.03, "C5": 0.0, "C6": 0.0, "C7": 0.41, "C8": 1.12, "C9": -0.04, "C10": -0.02, "C11": -0.03, "C12": 0.44, "C13": 1.02, "C14": -0.02, "C15": -0.02, "C16": -0.02, "H1": 0.06, "H2": 0.12, "H3": 0.07, "H4": 0.06, "H5": 0.07, "H6": 0.11, "H7": 0.03, "H8": 0.07, "H9": 0.09, "H10": 0.06, "H11": 0.05}, "mean_basin_volumes_Å3": {"C": 10.0, "H": 6.3, "O": 16.1, "N": 16.4}}, "ground_state": {"method": "r²SCAN+rVV10", "program": "our DFT code", "energy_above_hull_meV_per_atom": 232, "magnetic_order": "none"}, "notes_on_the_results": {"notes": ["The remaining notes are on the crystal's structure and ground state.", "Its volume ends 9% smaller and its cell's a ends 7% shorter than in the measured structure from which it began. The calculation leaves out thermal and zero-point expansion.", "In our tests on crystals of molecules, so narrow a gap in r²SCAN+rVV10 was typically 25 to 40% narrower than HSE06's, which may itself be too narrow."]}, "run_times": {"this_property": ["Our DFT code, r²SCAN+rVV10 single point with Bader charges (60 atoms, 84 k-points): 51 s on 16 vCPUs (Intel Xeon)."]}}